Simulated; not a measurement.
{"formula": "BeV2O6", "space_group": "C2/c", "property": "band gap under pressure", "method": {"name": "r²SCAN, from cells of slightly less and more volume with the shape and atoms relaxed, at 0 K", "program": "dft", "known_error": "In our tests of r²SCAN on nine mostly stiff crystals without moments, the gap's dE/d ln V was on average 1.0 eV from the measured one and its dE/dP 7 meV per GPa, though a soft crystal's error per GPa can be many times that."}, "notes": ["The remaining notes are on the crystal's structure and ground state.", "In our tests on thirteen oxides of pentavalent V, the gap in r²SCAN was from 13% narrower than the measured one to 30% wider, and more often wider."], "caution": "Some of these results are doubtful; see the notes after them.", "values": {"gap_slope_with_pressure_meV_per_GPa": null, "gap_slope_with_log_volume_eV": null, "least_direct_gap_slope_with_log_volume_eV": null, "hydrostatic_bulk_modulus_GPa": null}, "structure": {"cell": {"a": 10.426, "b": 11.14, "c": 5.434, "beta": 120.9}, "sites": [["Be", "4e", 0, 0.2312, 0.25], ["V", "8f", 0.2376, 0.4142, 0.7234], ["O", "8f", 0.096, 0.1451, 0.1639], ["O", "8f", 0.1075, 0.3162, 0.5202], ["O", "8f", 0.2168, 0.4575, 1.0164]], "relaxed_in": "r²SCAN", "starting_structure": "a calculated one from the Alexandria database"}, "ground_state": {"method": "r²SCAN", "program": "dft", "energy_above_hull_meV_per_atom": 6, "band_gap_eV": 2.93, "magnetic_order": "none"}, "notes_on_the_results": {"notes": ["Under pressure the cell has a strain that costs next to nothing, so no slope is given.", "Its elastic constants didn't settle whether the structure is mechanically stable, and these results are for it with its symmetry kept."]}, "run_times": {"this_property": ["r²SCAN relaxation in a fixed cell, 5 runs (18 atoms, 168 k-points): from 10 s (4 steps) to 47 s (6 steps) on 16 vCPUs, summing to 2.5 min."]}}